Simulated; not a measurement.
{"formula": "LaZn2Al2", "space_group": "I4/mmm", "property": "electric field gradients and quadrupole couplings", "method": {"name": "r²SCAN", "program": "dft", "known_error": "In our tests on 74 crystals, 83 quadrupole couplings of various elements lay typically 10% from the measured ones, and within 25% four times in five, though small ones can be far off."}, "notes": ["The gradients are for atoms at rest. Vzz is the tensor's principal value of largest size. A coupling is the size of eQVzz/h, for the isotope's tabulated quadrupole moment Q (Stone, IAEA, INDC(NDS)-0833, 2021)."], "caution": "Some of these results are doubtful; see the notes after them.", "structure": {"cell": {"a": 4.244, "c": 10.961}, "sites": [["La", "2a", 0, 0, 0], ["Zn", "4e", 0, 0, 0.3866], ["Al", "4d", 0, 0.5, 0.25]], "relaxed_in": "r²SCAN", "starting_structure": "a measured one from the Crystallography Open Database"}, "values": {"sites": {"La": {"Vzz_1e21_V_per_m2": 6.21, "asymmetry": 0.0, "isotope": "139La", "quadrupole_coupling_size_MHz": 30.9, "highest_NQR_line_MHz": 6.63}, "Zn": {"Vzz_1e21_V_per_m2": 0.11, "asymmetry": 0.0, "isotope": "67Zn", "quadrupole_coupling_size_MHz": 0.32, "highest_NQR_line_MHz": 0.096}, "Al": {"Vzz_1e21_V_per_m2": -1.93, "asymmetry": 0.0, "Vzz_axis": "along c", "isotope": "27Al", "quadrupole_coupling_size_MHz": 6.83, "highest_NQR_line_MHz": 2.05}}}, "ground_state": {"method": "r²SCAN", "program": "dft", "energy_above_hull_meV_per_atom": 0, "magnetic_order": "none"}, "notes_on_the_results": {"notes": ["By Löwdin's projections, Al's p orbital along the axis of Vzz holds 1.04 electrons, and the two across it 0.82 each on average. These counts move charge from anions to cations, so they compare only between sites with like neighbours, and to about 0.03 electron. They can explain a change of tens of percent in a gradient, but no smaller one.", "At La and Zn, a coarser mesh of k-points may change the gradient by up to a quarter, or by 0.04 × 10²¹ V/m² where it is small."]}, "run_times": {"this_property": ["r²SCAN single point with electric field gradients, 2 runs (5 atoms): 15 s (1,944 k-points) and 26 s (4,000 k-points) on 4 vCPUs (Intel Xeon).", "r²SCAN single point (5 atoms, 864 k-points): 9 s on 4 vCPUs (Intel Xeon).", "Together these used 3.3 vCPU-minutes."]}}